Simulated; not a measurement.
{"formula": "Sr3Ni4Sn4", "space_group": "I-43m", "property": "plasma frequency and Fermi velocity", "method": {"name": "r²SCAN", "program": "The DFT code and BoltzTraP2 26.3.1", "known_error": "In our tests on 28 metals, its plasma frequencies missed the measured ones by 13% in the median and were mostly too high, most of all in the magnets Fe and FeSn, at 1.7 and 2.6 times the measured."}, "notes": ["BoltzTraP2 interpolated the bands from 47 irreducible k-points. The sums over the Fermi surface are at 300 K, without spin–orbit coupling. The plasma frequency is Drude's, unscreened. All electrons are taken to have one mean free path λ, which isn't calculated. Correlations that make electrons heavier are left out.", "These are the figures of the magnetic order that is given, and can change much with that order.", "The remaining notes are on the crystal's structure and ground state.", "r²SCAN can give a metal moments that are too large, or that the real one lacks, and can choose the wrong order."], "structure": {"cell": {"a": 7.899}, "sites": [["Sr", "6b", 0, 0.5, 0.5], ["Ni", "8c", 0.1182, 0.1182, 0.1182], ["Sn", "8c", 0.3039, 0.3039, 0.3039]], "relaxed_in": "r²SCAN", "starting_structure": "a calculated one from the Alexandria database"}, "values": {"plasma_frequency_eV": 2.44, "rms_fermi_velocity_1e5_m_per_s": 4.78, "resistivity_times_mean_free_path_1e-16_ohm_m2": 40.6, "spin_polarisation_of_current_percent": 100}, "ground_state": {"method": "r²SCAN", "program": "dft", "energy_above_hull_meV_per_atom": 50, "magnetic_order": "ferromagnetic"}, "notes_on_the_results": {"notes": ["The mean plasma frequency is 2.44 eV for the majority spin and 0.12 eV for the minority spin, which add in squares. In these sums the two spins have 0.22 and 0.01 states per eV and atom, with root-mean-square velocities of 4.84 and 1.41 × 10⁵ m/s. With one relaxation time, the current's spin polarisation is 100%, in favour of the majority spin."]}, "run_times": {"this_property": ["r²SCAN single point with band energies, 3 runs (11 atoms, 8×8×8 k-mesh, spin-polarised): from 19 s (bands at 20 k-points) to 88 s (bands at 320 k-points) on 16 vCPUs (AMD EPYC), summing to 2.1 min.", "BoltzTraP2, band interpolation and Boltzmann transport, 2 runs (11 atoms): 3 s (11 bands, 20 irreducible k-points) and 4 s (12 bands, 47 irreducible k-points) on 4 vCPUs (AMD EPYC).", "Together these used 35 vCPU-minutes."]}}